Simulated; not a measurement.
{"formula": "YSc5Al3", "space_group": "P6_3/mcm", "property": "relaxed structure and formation energy", "method": {"name": "r²SCAN", "program": "dft", "known_error": "On alloys and other crystals with few anions or none in our tests, it missed measured formation enthalpies by 0.05 eV per atom and volumes by 1.5% on average. Its competing phases and elements may have used any of our builds. Put on one zero, their energies agreed within 0.13 meV per atom in nine of ten, but about one magnetic run in fifty ended in another state."}, "notes": ["A learned potential took the relaxation's first steps, and DFT finished it. No distortion of lower symmetry was looked for, except any that an order of spins or orbitals brings, so the crystal may be unstable against one.", "The hull is built from a list of measured and predicted phases of these elements, in the same method. Most of those were relaxed by a learned potential and then loosely by DFT, which in a few left the potential's cell as it was.", "In our tests the cohesive energies of 22 transition metals missed by 0.4 eV per atom on average, and a compound carries its elements' errors in proportion.", "The states at the Fermi level are averaged over about 0.1 eV.", "A label such as Sc1 counts that element's sites, in the structure's order.", "The formation energy is relative to hcp Y (ferromagnetic in r²SCAN, unlike the real metal; the moments lower that metal by about 40 meV per Y atom), hcp Sc (ferromagnetic in r²SCAN, unlike the real metal; the moments lower that metal by about 40 meV per Sc atom) and fcc Al.", "Our list of phases has no other structure of this formula, so none was compared."], "caution": "Some of these results are doubtful; see the notes after them.", "values": {"formation_energy_eV_per_atom": -0.348, "energy_above_hull_meV_per_atom": 21, "cohesive_energy_eV_per_atom": 4.24, "band_gap_eV": 0.0, "states_at_fermi_level_per_eV_per_atom": 0.96, "unenhanced_sommerfeld_coefficient_mJ_per_K2_per_mol_of_atoms": 2.26, "density_g_per_cm3": 3.28, "volume_Å3_per_atom": 22.21, "magnetic_order": "ferromagnetic", "kind_of_order_is_decided_in_this_method": false, "net_moment_μB_per_formula_unit": 2.1, "dimensions_of_bonding": 3, "is_polar": false, "nearest_neighbours_Å": {"Sc–Al": 2.8, "Sc–Sc": 3.14, "Y–Y": 3.14}, "neighbours": {"Y": "2 Y at 3.14 Å, 6 Al at 3.27 Å and 6 Sc at 3.30 Å", "Sc1": "8 Sc (2 at 3.14 and 6 at 3.24 Å) and 6 Al at 3.26 Å", "Sc2": "5 Al (1 at 2.80, 2 at 2.88 and 2 at 3.15 Å), 4 Sc at 3.24 Å and 2 Y at 3.30 Å", "Al": "9 Sc at 2.80 to 3.26 Å and 2 Y at 3.27 Å"}, "lowest_mixture_of_other_formulas": [{"formula": "Sc2Al", "space_group": "P6_3/mmc", "share_of_atoms": 0.833, "formation_energy_eV_per_atom": -0.376, "structure_is_from": "the Materials Project"}, {"formula": "Y2Al", "space_group": "Pnma", "share_of_atoms": 0.167, "formation_energy_eV_per_atom": -0.336, "structure_is_from": "the Materials Project"}], "energy_above_that_mixture_meV_per_atom": 21}, "structure": {"cell": {"a": 8.566, "c": 6.29}, "sites": [["Y", "2b", 0, 0, 0], ["Sc", "4d", "1/3", "2/3", 0], ["Sc", "6g", 0.3393, 0, 0.25], ["Al", "6g", 0.6659, 0, 0.25]], "relaxed_in": "r²SCAN", "before_relaxation": {"source": "a calculated one from the Alexandria database", "space_group": "P6_3/mcm", "cell": {"a": 8.576, "c": 6.262}, "sites": [["Y", "2b", 0, 0, 0], ["Sc", "4d", "1/3", "2/3", 0], ["Sc", "6g", 0.3388, 0, 0.25], ["Al", "6g", 0.6653, 0, 0.25]]}}, "notes_on_the_results": {"notes": ["The relaxed crystal is itself among the listed phases, one from Alexandria.", "The magnetic order is undecided, since the lowest states are too close to rank with confidence. DFT often gives a metal weak moments that the real one lacks, so this one's may not be real."]}, "run_times": {"relaxation_and_ground_state": ["The learned potential PET-MAD, first guess at the structure, which DFT may not use (18 atoms): 10 s on 4 vCPUs (AMD EPYC).", "r²SCAN single point, 2 runs (18 atoms): 14 s (175 k-points, light settings) and 31 s (36 k-points, spin-polarised) on 4 vCPUs (AMD EPYC).", "r²SCAN single point, 8 runs (18 atoms): from 11 s (288 k-points) to 67 s (175 k-points, spin-polarised, light settings) on 16 vCPUs (AMD EPYC), summing to 3.2 min.", "r²SCAN relaxation (18 atoms, 150 k-points, spin-polarised, 5 steps): 29 s on 16 vCPUs (AMD EPYC).", "r²SCAN single point with band energies (18 atoms, 288 k-points, bands at 78 k-points, spin-polarised): 39 s on 16 vCPUs (AMD EPYC).", "Together these used 74 vCPU-minutes."]}}